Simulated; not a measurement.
{"formula": "Y2Ni3Zn", "space_group": "Fmmm", "property": "orbital make-up of the electronic states", "method": {"name": "r²SCAN, with Löwdin's projections of the states", "program": "our DFT code", "known_error": "In our tests on 61 crystals, our DFT code and VASP agreed within 0.05 eV on a centre and 1 point on a share nine times in ten, but another choice of orbitals often changes a share by 10 to 60% of itself, and typically moves a centre by 0.1 eV, or by 0.3 for an early metal's d and 0.7 for a metal's p."}, "notes": ["Our DFT code projects the states on free atoms' orbitals, made orthogonal by Löwdin's method, and our own script averages over energy, so counts and shares are approximate.", "A shell's centre is the mean energy of the middle 80% of its filled states, over all its element's atoms, and its marks are the means around their 10% and 90% points. Its count includes its share of the bonds, so a formally empty shell has one too.", "In our tests against measurement (in arXiv:1505.05245 and arXiv:2007.11150), r²SCAN put the d states of Zn and Cd 1.6 to 3.2 eV too high.", "Energies are from the Fermi level, and states are counted down to −12 eV, or −17 for Y 4d and Zn 3d. A shell may have gaps between its marks, so its centre is a mean and needn't be a level. Weight in a distant band can pull a mark far out, and the centre too.", "Densities of states are of both spins, and are converged to about 5%, except beside narrow peaks and in dips. Those at the Fermi level are averaged over about 0.1 eV, so beside a steep edge they take in its tail.", "The rest of the states lies in shells that aren't named, such as most elements' outer s, or in no orbital, as between the atoms. Most metals' empty p shells aren't projected on, so their neighbours' counts and shares take in part of that weight.", "The d shell of Y is wide enough to take in part of the neighbours' states, so its weight in the filled states and at the Fermi level can be too high."], "caution": "The crystal's structure or ground state is in some doubt; see the notes after the results.", "values": {"filled_shells": {"Y 4d": {"electrons_per_atom": 2.2, "centre_eV": -2.38, "lower_mark_eV": -4.8, "upper_mark_eV": -0.4}, "Ni 3d": {"electrons_per_atom": 8.9, "centre_eV": -1.89, "lower_mark_eV": -2.9, "upper_mark_eV": -0.8}, "Zn 3d": {"electrons_per_atom": 9.9, "centre_eV": -7.54, "lower_mark_eV": -7.6, "upper_mark_eV": -7.5}}, "states_at_the_fermi_level_per_eV_per_atom": 0.75, "mean_states_per_eV_per_atom_in_ranges_from_the_fermi_level": {"−1.5 to 0 eV": 1.31, "−0.3 to 0 eV": 0.61, "0 to 0.3 eV": 0.81, "0 to 1.5 eV": 0.8}, "shares_at_the_fermi_level_percent": {"Y 4d": 36, "Ni 3d": 36, "the rest": 28}, "states_at_the_fermi_level_per_eV_per_atom_of_its_element": {"Y 4d": 0.82, "Ni 3d": 0.54, "Zn 3d": 0.015}}, "structure": {"cell": {"a": 7.443, "b": 8.135, "c": 14.041}, "sites": [["Y", "8f", 0.25, 0.25, 0.25], ["Y", "8g", 0.2485, 0, 0], ["Ni", "8i", 0, 0, 0.1643], ["Ni", "16m", 0, 0.2461, 0.0822], ["Zn", "8i", 0, 0, 0.3335]], "relaxed_in": "r²SCAN", "starting_structure": "a calculated one from the Alexandria database"}, "ground_state": {"method": "r²SCAN", "program": "our DFT code", "energy_above_hull_meV_per_atom": 77, "magnetic_order": "ferromagnetic", "kind_of_order_is_decided_in_this_method": false}, "notes_on_the_results": {"notes": ["Within 1.5 eV of the Fermi level the density of states, per eV and atom and averaged over about 0.1 eV, is highest (2.46) at −1.45 eV. Within 1.5 eV of the Fermi level it is lowest (0.51) at −0.30 eV.", "The remaining notes are on the crystal's structure and ground state.", "The magnetic order is undecided, since the lowest states are too close to rank with confidence. DFT often gives a metal weak moments that the real one lacks, so this one's may not be real."]}, "run_times": {"this_property": ["Our DFT code, r²SCAN single point with density of states (12 atoms, 7×7×7 k-mesh, 13×13×13 k-mesh for the density of states, spin-polarised): 3.6 min on 16 vCPUs (Intel Xeon)."]}}